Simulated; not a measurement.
{"formula": "Mg2Bi", "space_group": "P4/nmm", "property": "relaxed structure and formation energy", "method": {"name": "r²SCAN+rVV10", "program": "dft"}, "notes": ["A learned potential took the relaxation's first steps, and DFT finished it. No distortion of lower symmetry was looked for, except any that an order of spins or orbitals brings, so the crystal may be unstable against one.", "The values with spin–orbit coupling rest on a further run, with no atom moved. All the others leave it out. In our tests on four compounds of Pb, formation energies lay 0.12 eV per atom below measured enthalpies on average without the coupling, and 0.03 below with it.", "The hull is built from a list of measured and predicted phases of these elements, in the same method. Most of those were relaxed by a learned potential and then loosely by DFT, which in a few left the potential's cell as it was.", "Without spin–orbit coupling, which lowers free atoms of Tl, Pb, Bi and Po, the cohesive energy is too high.", "The states at the Fermi level are averaged over about 0.1 eV.", "A label such as Mg1 counts that element's sites, in the structure's order.", "The formation energy is relative to hcp Mg and rhombohedral Bi."], "values": {"formation_energy_eV_per_atom": -0.168, "energy_above_hull_meV_per_atom": 91, "cohesive_energy_eV_per_atom": 2.23, "band_gap_eV": 0.0, "states_at_fermi_level_per_eV_per_atom": 0.41, "unenhanced_sommerfeld_coefficient_mJ_per_K2_per_mol_of_atoms": 0.96, "density_g_per_cm3": 5.61, "volume_Å3_per_atom": 25.41, "magnetic_order": "none", "formation_energy_with_spin_orbit_eV_per_atom": -0.144, "band_gap_with_spin_orbit_eV": 0.0, "states_at_fermi_level_with_spin_orbit_per_eV_per_atom": 0.41, "dimensions_of_bonding": 3, "is_polar": false, "nearest_neighbours_Å": {"Mg–Bi": 3.0}, "neighbours": {"Mg1": "4 Bi at 3.06 Å and 8 Mg (4 at 3.20 and 4 at 3.28 Å)", "Mg2": "5 Bi (1 at 3.00 and 4 at 3.22 Å) and 4 Mg at 3.28 Å", "Bi": "9 Mg (1 at 3.00, 4 at 3.06 and 4 at 3.22 Å)"}, "lowest_mixture_of_other_formulas": [{"formula": "Mg3Bi2", "space_group": "P-3m1", "share_of_atoms": 0.833, "formation_energy_eV_per_atom": -0.31, "structure_is_from": "the Materials Project"}, {"formula": "Mg", "share_of_atoms": 0.167}], "energy_above_that_mixture_meV_per_atom": 91}, "structure": {"origin_choice": 2, "cell": {"a": 4.53, "c": 7.43}, "sites": [["Mg", "2a", 0.75, 0.25, 0], ["Mg", "2c", 0.25, 0.25, 0.3195], ["Bi", "2c", 0.25, 0.25, 0.7238]], "relaxed_in": "r²SCAN+rVV10", "before_relaxation": {"source": "a calculated one from the Alexandria database", "space_group": "P4/nmm", "origin_choice": 2, "cell": {"a": 4.608, "c": 7.546}, "sites": [["Mg", "2a", 0.75, 0.25, 0], ["Mg", "2c", 0.25, 0.25, 0.3189], ["Bi", "2c", 0.25, 0.25, 0.7259]]}}, "notes_on_the_results": {"notes": ["Another structure of this formula, one built by analogy with a form of Ca₂Bi, in space group I4/mmm, lies 52 meV per atom below the crystal. That structure has a formation energy of −0.220 eV per atom and 24.7 Å³ per atom, and is listed with 6 atoms in its primitive cell. On its own mesh of k-points, that structure's gap is zero in r²SCAN+rVV10.", "No moments survive from a start with parallel spins."], "on_the_method": {"known_error": "On compounds with a large volume per atom in our tests, it missed measured formation enthalpies by 0.06 eV per atom and volumes by 1.7% on average. Its competing phases and elements may have used any of our builds. Put on one zero, their energies agreed within 0.13 meV per atom in nine of ten, but about one magnetic run in fifty ended in another state."}}, "run_times": {"relaxation_and_ground_state": ["The learned potential PET-MAD, first guess at the structure, which DFT may not use (6 atoms): 22 s on 4 vCPUs (AMD EPYC).", "r²SCAN+rVV10 single point, 4 runs (6 atoms): from 6 s (216 k-points, light settings) to 12 s (576 k-points) on 4 vCPUs (Intel Xeon), summing to 35 s.", "r²SCAN+rVV10 relaxation (6 atoms, 256 k-points, 5 steps): 8 s on 4 vCPUs (AMD EPYC).", "r²SCAN+rVV10 relaxation (6 atoms, 576 k-points, 5 steps): 7 s on 16 vCPUs (AMD EPYC).", "r²SCAN+rVV10 single point with band energies (6 atoms, 294 k-points, bands at 157 k-points): 6 s on 16 vCPUs (AMD EPYC).", "r²SCAN+rVV10 single point with density of states (6 atoms, 128 k-points, 1,024-point k-mesh for the density of states): 9 s on 4 vCPUs (Intel Xeon).", "r²SCAN+rVV10+SOC single point with density of states (6 atoms, 128 k-points, 1,024-point k-mesh for the density of states): 13 s on 16 vCPUs (AMD EPYC).", "Together these used 12 vCPU-minutes."]}}